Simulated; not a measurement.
{"formula": "Eu2HoTaO6", "space_group": "P2_1/c", "property": "band gap", "method": {"name": "HSE06, without phonons or spin–orbit coupling, but for the values that name the coupling", "program": "Our DFT code (and our DFT code for the ground state's spin–orbit coupling)", "known_error": "In our tests on three rock-salt chalcogenides of divalent europium, HSE06's gap was 1 to 1.5 eV narrower than the measured one, and we have no test on its other compounds."}, "notes": ["With divalent europium this gap depends on the code: VASP's is usually about 0.3 eV narrower than our DFT code's.", "Real 4f levels can lie within the gap, and absorb light below it.", "That is with the moments along c, and is only an estimate, since a magnet's band edges may be other states in the two methods.", "Coordinates of k are in the reciprocal axes of the conventional cell.", "The remaining notes are on the crystal's structure and ground state.", "Ho is calculated as trivalent, with its 4f electrons held in the core, so their moment and levels are left out. Its PAW file is pslibrary's, regenerated with an added f projector that was set by agreement with VASP.", "r²SCAN can make the volume of a compound of divalent Eu 5% too small.", "r²SCAN puts europium's filled 4f states too high, so the real gap may be much wider than r²SCAN's.", "r²SCAN can choose the wrong magnetic order, or give one to a crystal that really has none."], "caution": "The crystal's structure or ground state is in some doubt; see the notes after the results.", "values": {"band_gap_eV": 2.09, "gap_type": "indirect, but nearly direct", "valence_top_at": "zone-boundary point k = (0, 0.5, 0.5)", "conduction_bottom_at": "Γ", "least_direct_gap_eV": 2.11, "least_direct_gap_at": "Γ", "band_gap_with_spin_orbit_eV": 1.82}, "structure": {"cell": {"a": 5.75, "b": 5.871, "c": 9.983, "beta": 124.93}, "sites": [["Eu", "4e", 0.2621, 0.0456, 0.7497], ["Ho", "2a", 0, 0, 0], ["Ta", "2d", 0.5, 0, 0.5], ["O", "4e", 0.1738, 0.0275, 0.2649], ["O", "4e", 0.2694, 0.6962, 0.0464], ["O", "4e", 0.3582, 0.2233, 0.0509]], "relaxed_in": "r²SCAN", "starting_structure": "a calculated one from the Materials Project"}, "ground_state": {"method": "r²SCAN", "program": "Our DFT code, and our DFT code for spin–orbit coupling", "energy_above_hull_meV_per_atom": 0, "band_gap_eV": 0.58, "band_gap_with_spin_orbit_eV": 0.3, "magnetic_order_without_the_4f_moments_of_Ho": "antiferromagnetic"}, "notes_on_the_results": {"notes": ["The gap with spin–orbit coupling is HSE06's, less the 0.27 eV that the coupling takes from the gap in r²SCAN on this structure.", "The remaining notes are on the crystal's structure and ground state.", "Learned potentials relaxed some other structures of this formula and put them higher, and DFT didn't calculate them, so one may still be lower.", "Going by its formulas, the lowest mixture of competing phases holds more trivalent Eu than the crystal does. r²SCAN binds that ion too weakly, and so puts the crystal too low against that mixture.", "The earlier builds can't add it with PAW files that hold 4f electrons in the core. The two runs' gaps are 0.31 eV with the coupling and 0.58 eV without it, and the gap that is given adds that change to the ground state's own."]}, "run_times": {"this_property": ["Our DFT code, HSE06 single point with band energies (20 atoms, 30 k-points, bands at 6 k-points, spin-polarised): 7.6 min on 16 vCPUs (AMD EPYC)."]}}